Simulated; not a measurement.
{"formula": "KEuPdO3", "space_group": "C2/m", "property": "electronic permittivity and Born charges", "method": {"name": "HSE06 perturbation theory, with the ions held, on the structure from r²SCAN, in its magnetic order", "program": "dft", "known_error": "In our tests of HSE06 on 15 magnetic insulators, beside four in which it gave no value or didn't finish, the electronic permittivity was typically 6% from the measured one, and no crystal's mean error was much over 10%, except in two compounds of Eu, whose values were 20 and 51% too high."}, "notes": ["The indices and the reflectance, at normal incidence, hold well below the gap and above the vibrations, and the polarisability is by Clausius and Mossotti's relation. A single permittivity is a mean over directions, and the single index and the reflectance follow from the mean electronic permittivity. The principal indices are listed lowest first, and the birefringence is their spread.", "Tensors have x along a and y in the plane of a and b, and a Born tensor is that of the atom at its site's listed position, with a row for each direction of the field. An element's sites are numbered in the structure's order.", "The structure's stability wasn't tested in HSE06.", "The remaining notes are on the crystal's structure and ground state.", "r²SCAN puts Eu's filled 4f levels too high, which narrows the gap of a compound of divalent Eu or closes it, and its volume can be 5% too small. It also binds trivalent Eu too weakly, by about 0.6 eV for each Eu atom beyond its usual error, in our test against measurement.", "Beside the open 4f shell of trivalent Ce, Eu or Yb, the gap in r²SCAN usually opens at the 4f levels, and was 4 to 8 times too narrow in our tests on five oxides.", "r²SCAN can choose the wrong magnetic order, or give one to a crystal that really has none."], "caution": "Some of these results are doubtful; see the notes after them.", "values": {"electronic_permittivity": 4.49, "refractive_index": 2.12, "principal_refractive_indices": [1.906, 2.183, 2.253], "birefringence": 0.347, "reflectance_below_the_gap": 0.129, "electronic_polarisability_Å3_per_formula_unit": 11.7, "electronic_permittivity_tensor": [[4.75, 0, 0.12], [0, 5.07, 0], [0.12, 0, 3.64]], "born_charges_e": [{"site": "K", "mean": 1.29, "tensor": [[1.2, 0, 0.07], [0, 1.1, 0], [0.02, 0, 1.58]]}, {"site": "Eu", "mean": 3.76, "tensor": [[4.54, 0, -0.22], [0, 4.0, 0], [0.07, 0, 2.73]]}, {"site": "Pd", "mean": 1.51, "tensor": [[2.09, 0, 0.61], [0, 2.68, 0], [0.55, 0, -0.24]]}, {"site": "O1", "mean": -2.16, "tensor": [[-1.52, 0, -0.1], [0, -3.87, 0], [-0.08, 0, -1.09]]}, {"site": "O2", "mean": -2.33, "tensor": [[-3.79, 0, -0.29], [0, -1.84, 0], [-0.33, 0, -1.36]]}, {"site": "O3", "mean": -2.07, "tensor": [[-2.52, 0, -0.07], [0, -2.07, 0], [-0.23, 0, -1.62]]}]}, "structure": {"cell": {"a": 13.132, "b": 3.923, "c": 7.329, "beta": 104.64}, "sites": [["K", "4i", 0.1433, 0, 0.0639], ["Eu", "4i", 0.1509, 0, 0.577], ["Pd", "4i", 0.494, 0, 0.7229], ["O", "4i", 0.0057, 0, 0.3073], ["O", "4i", 0.3323, 0, 0.6321], ["O", "4i", 0.3477, 0, 0.2223]], "relaxed_in": "r²SCAN", "starting_structure": "a measured one from the Crystallography Open Database"}, "ground_state": {"method": "r²SCAN", "program": "dft", "energy_above_hull_meV_per_atom": 0, "magnetic_order": "ferromagnetic", "kind_of_order_is_decided_in_this_method": false}, "notes_on_the_results": {"notes": ["Where the gap without exact exchange is narrow or closed, as it is here, HSE06's electronic permittivity can be far off.", "The remaining notes are on the crystal's structure and ground state.", "Its Eu has a moment of about 6 μB, which marks it as trivalent, or nearly so. The real trivalent ion has no moment in its ground state, since its orbital moment, which is left out here, cancels its spin. r²SCAN also puts its one empty majority-spin 4f level at or just above the Fermi level, which closes any real gap or makes it far too narrow.", "The magnetic order is undecided, since the lowest states are too close to rank with confidence."]}, "run_times": {"this_property": ["HSE06 single point (12 atoms, 60 k-points, spin-polarised): 48 s on 16 vCPUs (AMD EPYC).", "HSE06 DFPT permittivity and Born charges with their ground state (12 atoms, 60 k-points, further k-points of its own for the field's response, spin-polarised): 20 min on 32 vCPUs (AMD EPYC).", "Together these used 11 vCPU-hours."]}}